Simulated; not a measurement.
{"formula": "In2PoSe2", "space_group": "I4_1md", "property": "refractive index and optical absorption", "method": {"name": "r²SCAN with spin–orbit coupling, by independent particles, with the shift that would give HSE06's gap without the coupling, and without excitons, local fields or phonons", "program": "dft", "known_error": "In our tests it missed 15 measured gaps of compounds of Tl, Pb or Bi by 0.4 eV on average, mostly too low, and eight refractive indices were 4% too high."}, "notes": ["Each transition is smeared by 0.1 eV, which limits how well an onset is placed.", "The remaining notes are on the crystal's structure and ground state.", "Nearly all the compounds of Po from which the hull is built are copies of like elements' compounds, so a missing competing phase is likelier than usual.", "Without spin–orbit coupling, the gap in r²SCAN+rVV10 of a compound of Pb, Bi or Po can be far wider than the real one, as it is in PbTe and Bi₂Te₃.", "With spin–orbit coupling a gap in r²SCAN+rVV10 is usually too narrow, so it needn't be nearer the real one than the gap without."], "caution": "Some of these results are doubtful; see the notes after them.", "values": {"refractive_index_at_long_wavelengths": 2.68, "electronic_permittivity": 7.17, "refractive_index_at_589_nm": 3.06, "refractive_index_at_589_nm_by_polarisation": {"across c": 3.05, "along c": 3.1}, "birefringence_at_long_wavelengths": 0.024, "birefringence_at_589_nm": 0.053, "abbe_number": null, "onset_of_direct_absorption_at_1_per_μm_eV": 1.54, "onset_above_band_gap_eV": 0.08, "onset_of_direct_absorption_at_10_per_μm_eV": 2.41, "direct_absorption_at_589_nm_per_μm": 4.3, "efficiency_of_an_ideal_solar_cell_0.5_μm_thick_by_direct_absorption_percent": 28.8}, "structure": {"cell": {"a": 7.775, "c": 11.278}, "sites": [["In", "8b", 0, 0.2285, 0], ["Po", "4a", 0, 0, 0.5835], ["Se", "8b", 0, 0.2477, 0.2299]], "relaxed_in": "r²SCAN+rVV10", "starting_structure": "a guess, made by putting other elements into another crystal's structure, with its cell estimated from like compounds, by learned potentials and a fit to DFT's volumes"}, "ground_state": {"method": "r²SCAN+rVV10", "program": "dft", "energy_above_hull_meV_per_atom": 1, "magnetic_order": "none"}, "notes_on_the_results": {"notes": ["Every transition is moved up by 0.34 eV, which without the coupling would make the least direct gap 1.81 eV, as in HSE06. The coupling narrows r²SCAN's least direct gap by 0.34 eV, to 1.13 eV, which the shift makes 1.48 eV. It narrows r²SCAN's band gap by 0.36 eV, and the same change turns the 1.81 eV in HSE06 into 1.46 eV.", "Some polarisation reaches 1 per μm at 1.49 eV, and at 1.76 eV all of them do, a spread of 0.28 eV. By axis, it is first reached at 1.49 eV across c and 1.76 eV along c.", "Up to 8 eV, the mean ε₂, smoothed by 0.1 eV, has peaks of 8.9 at 4.3 eV and 9.1 at 5.5 eV.", "Light of 589 nm lies above the direct gap, so the index there is the real part of a complex one, which we haven't tested and which can change fast with the wavelength. The mean index rises by 0.2346 from 656 to 486 nm, for an Abbe number of 8.8, which doesn't count, since the crystal absorbs at or near those wavelengths.", "Sunlight (AM1.5G) offers 30.5 mA/cm² above the band gap of 1.46 eV, of which a film 500 nm thick on a mirror, with no reflection at its front, absorbs 27.0. With only the radiative loss of a perfect absorber with that gap, a film's efficiency would be 28.8%.", "Without the coupling, by the same functional and shift, absorption would reach 1 per μm at 1.87 eV, which is 0.06 eV above its band gap of 1.81 eV; the spread between polarisations would be 0.53 eV; at 589 nm the absorption would be 2.6 per μm and the index 3.00; a film's efficiency would be 24.2%."]}, "run_times": {"this_property": ["r²SCAN single point, 2 runs (10 atoms): 6 s (3×3×3 k-mesh) and 26 s (5×5×5 k-mesh) on 4 vCPUs.", "r²SCAN single point with band energies, 2 runs (10 atoms, 3×3×3 k-mesh): 11 s (bands at 3 k-points) and 42 s (bands at 42 k-points) on 4 vCPUs (Intel Xeon).", "HSE06 single point with band energies (10 atoms, 75 k-points, bands at 4 k-points): 1.7 min on 16 vCPUs (Intel Xeon).", "r²SCAN+SOC single point with band energies (10 atoms, 3×3×3 k-mesh, with a search for the band edges over many further k-points): 3.2 min on 16 vCPUs (Intel Xeon).", "r²SCAN+SOC single point with independent-particle optics (10 atoms, 75 k-points, 4,800-point k-mesh for the optics, 118 empty bands): 85 min on 32 vCPUs (Intel Xeon).", "r²SCAN single point with independent-particle optics (10 atoms, 75 k-points, 4,800-point k-mesh for the optics, 59 empty bands): 12 min on 16 vCPUs (Intel Xeon).", "r²SCAN single point with independent-particle optics (10 atoms, 75 k-points, 59 empty bands, k·p interpolation between the k-points): 11 min on 4 vCPUs (Intel Xeon).", "Together these used 51 vCPU-hours."]}}